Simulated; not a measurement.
{"formula": "Ba3CaO4", "space_group": "Amm2", "property": "Seebeck coefficient against doping and temperature", "of": {"carriers": "electrons"}, "method": {"name": "Boltzmann equation at a constant relaxation time, on HSE06's bands with spin–orbit coupling, as our own script fitted them to its levels and r²SCAN's", "program": "The DFT code and BoltzTraP2 26.3.1", "known_error": "In our only tests with gaps over 1 eV in r²SCAN, on three oxides and TiCoSb, whose gaps reach 2.2 eV, it fell short of all 14 measured coefficients, typically by a third."}, "notes": ["BoltzTraP2 interpolated the bands from 458 k-points that symmetry leaves distinct, and misses further points near the edges by about 2 meV.", "Each mass is that of one parabolic band with as many electrons and the same conductivity or Seebeck coefficient.", "The values without an axis are for grains of all orientations side by side.", "While one sign of carrier conducts, the coefficient depends on how the relaxation time changes with energy, and not on its length. The second set of values has scattering in proportion to the density of states, which in doped crystals missed measurements by more, nearly always falling short, and sometimes had the wrong sign.", "Doping only moves the Fermi level in the static crystal's bands, which is crude at 10²¹ per cm³. Phonon drag and polarons are left out, and whether the crystal can be so doped or so heated isn't calculated.", "The remaining notes are on the crystal's structure and ground state.", "The gap in r²SCAN is typically 20 to 30% too narrow, by our tests."], "structure": {"cell": {"a": 5.317, "b": 7.775, "c": 7.768}, "sites": [["Ba", "2a", 0, 0, 0], ["Ba", "4e", 0.5, 0.2499, 0.246], ["Ca", "2a", 0, 0, 0.4725], ["O", "2b", 0.5, 0, 0.5049], ["O", "2b", 0.5, 0, 0.9955], ["O", "4d", 0, 0.2205, 0.2879]], "relaxed_in": "r²SCAN", "starting_structure": "a calculated one from the Open Quantum Materials Database"}, "values": {"net_doping_per_cm3": [1e+18, 1e+19, 1e+20, 1e+21], "seebeck_coefficient_microvolt_per_K": {"300 K": [-466, -273, -112, -47], "600 K": [-580, -384, -205, -88], "900 K": [-657, -460, -272, -124]}, "seebeck_coefficient_with_scattering_by_density_of_states_microvolt_per_K": {"300 K": [-410, -219, -68, -28], "600 K": [-505, -309, -132, -51], "900 K": [-568, -371, -186, -73]}, "seebeck_coefficient_by_axis_microvolt_per_K": {"a": {"300 K": [-465, -271, -110, -48], "600 K": [-578, -382, -204, -90], "900 K": [-657, -459, -272, -125]}, "b": {"300 K": [-469, -275, -115, -48], "600 K": [-585, -388, -210, -89], "900 K": [-662, -465, -276, -124]}, "c": {"300 K": [-466, -272, -111, -46], "600 K": [-577, -381, -202, -87], "900 K": [-653, -456, -268, -122]}}, "conductivity_over_relaxation_time_1e18_per_ohm_m_s": {"300 K": [0.034, 0.34, 3.3, 35], "600 K": [0.033, 0.33, 3.3, 35], "900 K": [0.033, 0.33, 3.4, 35]}, "conductivity_over_relaxation_time_by_axis_1e18_per_ohm_m_s": {"a": {"300 K": [0.033, 0.33, 3.1, 32], "600 K": [0.031, 0.31, 3.1, 33], "900 K": [0.031, 0.31, 3.1, 33]}, "b": {"300 K": [0.031, 0.31, 3.1, 35], "600 K": [0.031, 0.31, 3.1, 35], "900 K": [0.032, 0.32, 3.2, 35]}, "c": {"300 K": [0.039, 0.38, 3.7, 37], "600 K": [0.037, 0.37, 3.7, 37], "900 K": [0.037, 0.37, 3.7, 37]}}, "fermi_level_above_the_conduction_band_bottom_eV": {"300 K": [-0.07, -0.01, 0.09, 0.33], "600 K": [-0.21, -0.09, 0.06, 0.32], "900 K": [-0.37, -0.19, 0.01, 0.3]}, "conductivity_mass_in_electron_masses": {"300 K": [0.82, 0.83, 0.86, 0.81], "600 K": [0.85, 0.85, 0.85, 0.81], "900 K": [0.84, 0.84, 0.84, 0.81]}, "seebeck_mass_in_electron_masses": {"300 K": [0.81, 0.82, 0.89, 1.6], "600 K": [0.98, 0.99, 1.1, 1.6], "900 K": [1.2, 1.2, 1.3, 1.6]}, "highest_power_factor_over_relaxation_time_1e10_W_per_m_K2_s": {"300 K": 7.8, "600 K": 27, "900 K": 53}, "doping_at_that_power_factor_per_cm3": {"300 K": 8e+20, "600 K": 1e+21, "900 K": 1e+21}, "seebeck_coefficient_at_that_power_factor_microvolt_per_K": {"300 K": -52, "600 K": -88, "900 K": -124}, "with_a_coefficient_of_at_least_100_microvolt_per_K": {"highest_power_factor_over_relaxation_time_1e10_W_per_m_K2_s": {"300 K": 4.2, "600 K": 27}, "doping_at_that_power_factor_per_cm3": {"300 K": 1e+20, "600 K": 8e+20}, "seebeck_coefficient_at_that_power_factor_microvolt_per_K": {"300 K": -101, "600 K": -101}}, "gap_of_these_bands_eV": 3.71}, "ground_state": {"method": "r²SCAN", "program": "dft", "energy_above_hull_meV_per_atom": 103, "magnetic_order": "none"}, "notes_on_the_results": {"notes": ["The bands are r²SCAN's, corrected by a fit to HSE06's own levels at 60 k-points. Near the edges the fit misses a point that is left out of it by about 3 meV, on average.", "The bands have a gap of 3.71 eV, against a gap of 2.75 eV in r²SCAN with spin–orbit coupling.", "Within 0.3 eV of their bottom, the conduction bands have minima at Γ (one valley), at Γ (one valley, 0.16 eV higher) and at Γ (one valley, 0.21 eV higher).", "The highest power factor is sought among the dopings of 10¹⁷ to 10²¹ per cm³ that give the coefficient the carriers' own sign, and leave the Fermi level within 0.5 eV of the gap. At 600 and 900 K it is still rising at one of those limits. At 300 and 600 K its coefficient is under 100 μV/K in size, so the carriers' own conduction of heat would leave a poor thermoelectric."]}, "run_times": {"this_property": ["r²SCAN+SOC single point with band energies, 5 runs (8 atoms, 54 k-points): from 15 s (bands at 54 k-points) to 24 s (bands at 119 k-points) on 16 vCPUs (AMD EPYC), summing to 1.7 min.", "r²SCAN+SOC single point with band energies (8 atoms, 54 k-points, bands at 12 k-points): 46 s on 4 vCPUs (Intel Xeon).", "Gaussian-process model of a hybrid's correction to the bands, 3 runs: 5 s each on 4 vCPUs (Intel Xeon), summing to 15 s.", "HSE06+SOC single point with band energies, 2 runs (8 atoms, 32 k-points, light settings): 70 s (bands at 20 k-points) and 1.7 min (bands at 28 k-points) on 16 vCPUs (AMD EPYC).", "BoltzTraP2, band interpolation and Boltzmann transport (8 atoms, 28 bands, 458 irreducible k-points): 9 s on 4 vCPUs (Intel Xeon).", "BoltzTraP2, band interpolation and search for valleys (8 atoms, 28 bands, 458 irreducible k-points): 4 s on 4 vCPUs (Intel Xeon).", "Together these used 78 vCPU-minutes."]}}